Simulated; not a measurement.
{"series": "Capture at the (0/-1) level of Al_Ga in crystalline InGaZnO₄, with Ga and Zn ordered in rows, alone and with a neighbouring defect", "what_changes": "the neighbour", "about": "These values are gathered from the members' own records, and the series may have further members that aren't given here. A pair of members is compared in the methods that have both. The methods disagree on it if two put it in opposite orders, each by more than any stated margin, and it's otherwise too close to tell if one is within that margin. Signs are counted likewise. A percentage is null where the mean size is within the margin. Agreement between methods doesn't show that they're right.", "quantities": [{"quantity": "the level above the valence band, in eV", "methods_and_checks": ["DFT, in supercells of 120 to 224 sites, with the screened hybrid HSE06, r²SCAN with 1/ε∞ of exact exchange (DD-r²SCAN), the middle-range hybrid HISS and plain r²SCAN. Each has its own band edges and its own curves, along the line between the two charges' minima. A small v is a vacancy. HSE06's levels passed their lab check, missing 55 measured ones, mostly in Si, Ge and GaN, by 0.13 eV on average (10% of the gap), while HISS's and r²SCAN's failed it. HSE06's differences within a host missed by 0.14 eV, nearly their own mean size, its only three in oxides were about 0.4 eV too shallow, and no gate oxide or silicon nitride was checked."], "members": [{"member": "Al_Ga–v_Ga", "note": "-1 is never the stable charge. Its own record has further notes.", "HSE06": 1.87, "DD-r²SCAN": 2.46, "HISS": 2.45, "r²SCAN": 0.81}, {"member": "Al_Ga–Li_Zn", "note": "Its own record has further notes.", "HSE06": 0.51, "DD-r²SCAN": 1.14, "HISS": 1.0, "r²SCAN": 0.09}, {"member": "Al_Ga–N_O", "note": "It lies on site 3 of O's 4 kinds (2 Ga and 2 Zn at a mean 2.03 Å in the crystal). Its own record has further notes.", "HSE06": 2.28, "DD-r²SCAN": 3.0, "HISS": 2.95, "r²SCAN": 1.43}, {"member": "Al_Ga–F_i", "note": "Its own record has further notes.", "HSE06": 0.99, "DD-r²SCAN": 1.63, "HISS": 1.54}, {"member": "Al_Ga–Zn_Ga", "HSE06": 0.72, "DD-r²SCAN": 1.34, "HISS": 1.22, "r²SCAN": 0.21}], "agreement": {"margin": 0.03, "all methods": {"on_each_member's_sign": {"agree": 5, "disagree": 0}, "on_each_pair's_order": {"agree": 10, "disagree": 0}}, "DD-r²SCAN against HSE06": {"on_each_member's_sign": {"agree": 5, "disagree": 0}, "on_each_pair's_order": {"agree": 10, "disagree": 0}, "mean_difference": 0.64, "mean_absolute_difference_as_percent_of_the_mean_size": 50.2, "mean_absolute_difference_in_changes_between_members_as_percent_of_their_mean_size": 6.0}, "HISS against HSE06": {"on_each_member's_sign": {"agree": 5, "disagree": 0}, "on_each_pair's_order": {"agree": 10, "disagree": 0}, "mean_difference": 0.558, "mean_absolute_difference_as_percent_of_the_mean_size": 43.8, "mean_absolute_difference_in_changes_between_members_as_percent_of_their_mean_size": 9.4}, "r²SCAN against HSE06": {"on_each_member's_sign": {"agree": 4, "disagree": 0}, "on_each_pair's_order": {"agree": 6, "disagree": 0}, "mean_difference": -0.71, "mean_absolute_difference_as_percent_of_the_mean_size": 52.8, "mean_absolute_difference_in_changes_between_members_as_percent_of_their_mean_size": 35.0}}}, {"quantity": "the mean of the two charges' relaxation energies, in eV", "methods_and_checks": ["DFT, in supercells of 120 to 224 sites, with the screened hybrid HSE06, r²SCAN with 1/ε∞ of exact exchange (DD-r²SCAN), the middle-range hybrid HISS and plain r²SCAN. Each has its own band edges and its own curves, along the line between the two charges' minima. A small v is a vacancy. These missed their lab check: 20 in HSE06, mostly in GaN, were too large by 0.17 eV on average (53% of their mean), as an offset and not a factor, though changes within a host were good to 28%."], "members": [{"member": "Al_Ga–v_Ga", "note": "-1 is never the stable charge. Its own record has further notes.", "HSE06": 1.49, "DD-r²SCAN": 1.59, "HISS": 1.65, "r²SCAN": 1.02}, {"member": "Al_Ga–Li_Zn", "note": "Its own record has further notes. HSE06's, DD-r²SCAN's, HISS's and r²SCAN's rest on an extended curve.", "HSE06": 1.06, "DD-r²SCAN": 1.23, "HISS": 1.36, "r²SCAN": 0.29}, {"member": "Al_Ga–N_O", "note": "It lies on site 3 of O's 4 kinds (2 Ga and 2 Zn at a mean 2.03 Å in the crystal). Its own record has further notes.", "DD-r²SCAN": 1.24, "HISS": 1.32, "r²SCAN": 0.93}, {"member": "Al_Ga–F_i", "note": "Its own record has further notes.", "HSE06": 1.23, "DD-r²SCAN": 1.35, "HISS": 1.46}, {"member": "Al_Ga–Zn_Ga", "note": "r²SCAN's rests on an extended curve.", "HSE06": 0.91, "DD-r²SCAN": 1.11, "HISS": 1.22}]}, {"quantity": "the classical barrier to capturing an electron, in eV, where the level is in the gap and the curves give one under 2.5", "methods_and_checks": ["DFT, in supercells of 120 to 224 sites, with the screened hybrid HSE06, r²SCAN with 1/ε∞ of exact exchange (DD-r²SCAN), the middle-range hybrid HISS and plain r²SCAN. Each has its own band edges and its own curves, along the line between the two charges' minima. A small v is a vacancy. These missed their lab check: half of 16 in HSE06 were 0.12 to 2.3 eV where the measured activation energy is under 0.09, so a high one doesn't show that the real capture is slow."], "members": [{"member": "Al_Ga–v_Ga", "note": "-1 is never the stable charge. Its own record has further notes.", "HSE06": 0.03, "DD-r²SCAN": 0.0, "HISS": 0.0, "r²SCAN": 0.02}, {"member": "Al_Ga–Li_Zn", "note": "Its own record has further notes. r²SCAN's rests on an extended curve."}, {"member": "Al_Ga–N_O", "note": "It lies on site 3 of O's 4 kinds (2 Ga and 2 Zn at a mean 2.03 Å in the crystal). Its own record has further notes.", "HSE06": 0.04, "DD-r²SCAN": 0.01, "HISS": 0.01}, {"member": "Al_Ga–F_i", "note": "Its own record has further notes.", "HSE06": 0.04}, {"member": "Al_Ga–Zn_Ga"}]}, {"quantity": "the classical barrier to capturing a hole, in eV, where the level is in the gap and the curves give one under 2.5", "methods_and_checks": ["DFT, in supercells of 120 to 224 sites, with the screened hybrid HSE06, r²SCAN with 1/ε∞ of exact exchange (DD-r²SCAN), the middle-range hybrid HISS and plain r²SCAN. Each has its own band edges and its own curves, along the line between the two charges' minima. A small v is a vacancy. These missed their lab check: half of 16 in HSE06 were 0.12 to 2.3 eV where the measured activation energy is under 0.09, so a high one doesn't show that the real capture is slow."], "members": [{"member": "Al_Ga–v_Ga", "note": "-1 is never the stable charge. Its own record has further notes. HSE06's, DD-r²SCAN's, HISS's and r²SCAN's rest on an extended curve.", "HSE06": 0.03, "r²SCAN": 0.0}, {"member": "Al_Ga–Li_Zn", "note": "Its own record has further notes. HSE06's, DD-r²SCAN's, HISS's and r²SCAN's rest on an extended curve.", "HSE06": 0.05, "DD-r²SCAN": 0.0, "HISS": 0.02, "r²SCAN": 0.03}, {"member": "Al_Ga–N_O", "note": "It lies on site 3 of O's 4 kinds (2 Ga and 2 Zn at a mean 2.03 Å in the crystal). Its own record has further notes."}, {"member": "Al_Ga–F_i", "note": "Its own record has further notes. HSE06's, DD-r²SCAN's and HISS's rest on an extended curve.", "HSE06": 0.0, "DD-r²SCAN": 0.03, "HISS": 0.0}, {"member": "Al_Ga–Zn_Ga", "note": "DD-r²SCAN's, HISS's and r²SCAN's rest on an extended curve.", "HSE06": 0.0, "DD-r²SCAN": 0.03, "HISS": 0.01, "r²SCAN": 0.02}]}]}